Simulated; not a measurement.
{"case": "B in place of Si at the interface of WSi₂(110) on Si(001)", "method": "The results below are calculated by density functional theory, and not measured. Each follows the name of its functional. The learned potential PET-MAD relaxed 269 starting structures. From its lowest, undistorted sites and displacements of the best, r²SCAN in our DFT code (PAW, 500 eV, Gaussian smearing of 0.1 eV) relaxed 22 to 0.02 eV/Å on a shifted 3×2 k-mesh, and gave the listed sites' values on 6×4. The slab has a dipole correction. Its two ends are held, at the distance that PET-MAD's relaxation or else the clean cell gave, unless r²SCAN's stress across it was over 0.3 GPa and so reset that. HSE06, also in our DFT code, ran on the whole cell at r²SCAN's structures. Its value is its difference from r²SCAN on 3×2, added to r²SCAN's. Taking that on 2×1 instead moves the energies and shifts that are given by up to 0.06 eV. Band edges are the bulk crystal's in the same functional, placed in the cell by the potential at its atoms. For the lower density, only each region's lowest site, and any undistorted rival of a distorted one, were relaxed again by r²SCAN in a wider cell, with spin where they had it and values on 2×3. The meshes leave a change of under about 0.03 eV between the densities unresolved. A site has spin only where a moment is given. Nothing has spin–orbit coupling.", "check_against_measurements": "This method failed its check against measurements: r²SCAN missed 14 segregation and partition energies at silicides and germanides by 0.46 eV (root mean square), against 0.28 eV for guessing zero, though nearly all of those rest on one study each and about half weren't at equilibrium. Its shifts at the lowest site missed 22 measured changes in the effective barrier, mostly at unknown densities of dopant, by 0.26 eV, against 0.29 eV for guessing no change, and had the right sign for only 11 of the 15 that were 0.1 eV or more. No measurement tested the segregation energy from the semiconductor's interior, which site is lowest, the barriers themselves, or any value in HSE06 or at the lower density.", "numerical_checks": "In 24 cases at contacts, r²SCAN single points in VASP came within 0.08 eV of our DFT code's for one segregation energy each and any shift, and a finer k-mesh moved those by up to 0.04 eV. A longer search found no lower site for that energy but for a form of Se in Si that only a dense sheet can take. A slab thinner by a fifth moved four dopants' energies at one contact by up to 0.07 eV from the semiconductor's interior and 0.13 eV from the metal's.", "limits": "This is one ordered interface at 0 K, with one dopant atom in each cell. It has no steps, dislocations, vacancies, clusters or second phases, which can dominate a real sample, and nothing tests whether so much of the dopant would dissolve.", "interface": "Calculated figures here are r²SCAN's, unless another method is named. WSi₂ (C11b, space group I4/mmm, with a = 3.21 and c = 7.80 Å before straining) is laid with its (110) face on Si(001), and its [1 −1 1] direction along the semiconductor's [1 1 0]. The semiconductor has r²SCAN's own lattice, and the contact is strained to fit it, by +2.3% along that direction and −1.9% across it, with a shear strain of 0.3%. This orientation was picked because it fits a small cell, and needn't be the one in which a real film grows. The Si ends in a plane of 6 Si, with 2 bonds between those atoms. The next plane has 1 Si, and the one over it 10 Si and 5 W. At the interface, 1 Si lies off the contact's own sites, and is counted with it. The bonds from the semiconductor to the contact, up to 1.2 times the sum of the covalent radii, are 6 Si–W of 2.44 to 2.66 Å and 4 Si–Si of 2.41 to 2.55 Å. The slab has 29 Å of the semiconductor under 16 Å of the contact. The contact's far face is held on the strained crystal's sites, and is bare. Hydrogen closes every bond of the semiconductor's far face. The learned potential PET-MAD searched over where each crystal ends and how the two lie, with single atoms of W and Si added or removed, and r²SCAN relaxed 10 of its lowest structures. The lowest of those was taken. Short anneals with that potential then found no lower arrangement of the same atoms. The search may have missed a lower structure, and kept only abrupt ones, so any mixing or further reaction of the two crystals is left out. The structure wasn't compared with a measured one.", "definitions": "The segregation energy is that of the cell with B on the lowest site found at the interface, less that with it on the lowest found in one side's interior, both in place of Si. It is negative where the dopant prefers the interface, which reaches from about 3.6 Å under the boundary to 3.3 Å over it. The boundary is the height at which Si, below, meets WSi₂. The energies in sites count from that lowest site at the interface. Every cell is neutral and has one dopant, so in an interior too the dopants form a sheet. Its carriers can pass to the other side, 1 to 2 nm away, so that reference isn't a bulk crystal's at a set Fermi level. The shift is the doped cell's barrier for electrons less the clean cell's, from the electrostatic potential at the deep atoms of each side, so that it includes any band bending in the first 1 to 2 nm. The barrier for holes changes by as much the other way. A barrier lies between the Fermi level and a band edge of bulk Si, and is negative where the Fermi level is in that band. B was also tried in place of W or as an interstitial, with DFT only where the potential put that near the lowest. Sites that replace different atoms are compared at the chemical potentials that the crystals Si and WSi₂ set.", "warnings": ["Some of these results are doubtful; see the notes after them."], "dopant_density_in_1e14_per_cm2": 1.12, "segregation_energy_eV": {"from the interior of Si": {"r2SCAN": -1.14, "HSE06": -1.35}, "from the interior of WSi₂": {"r2SCAN": -1.7, "HSE06": -1.79}}, "electron_barrier_shift_eV": {"r2SCAN": -0.03, "HSE06": -0.07}, "lowest_site_at_the_interface": {"relaxed_in": "r2SCAN", "place": "the first atomic layer of Si", "sort": "in place of Si", "height_over_the_boundary_A": 0.9, "neighbours": "4 Si at 1.93 to 2.07 Å and 2 W at 2.61 to 2.63 Å", "replaces_atom": 137, "moved_off_that_site_A": 1.3, "largest_move_of_another_atom_A": 1.6}, "partition_energy_eV": {"inside WSi₂ less inside Si": {"r2SCAN": 0.55, "HSE06": 0.44}}, "barriers_eV": {"r2SCAN": {"clean": {"for electrons": 0.59, "for holes": 0.19}, "doped": {"for electrons": 0.56, "for holes": 0.22}}, "HSE06": {"clean": {"for electrons": 0.83, "for holes": 0.32}, "doped": {"for electrons": 0.76, "for holes": 0.39}}}, "at_a_lower_density_in_r2SCAN": {"dopant_density_in_1e14_per_cm2": 0.56, "segregation_energy_eV": {"from the interior of Si": -1.12, "from the interior of WSi₂": -1.74}, "electron_barrier_shift_eV": -0.02, "neighbours_at_the_interface": "4 Si at 1.94 to 2.08 Å and 2 W at 2.58 to 2.63 Å"}, "sites": [{"relaxed_in": "r2SCAN", "place": "the interior of Si", "sort": "in place of Si", "height_over_the_boundary_A": -15.1, "neighbours": "4 Si at 2.08 to 2.10 Å", "replaces_atom": 63, "counts_as_the_interface": false, "energy_eV": {"r2SCAN": 1.14, "HSE06": 1.35}, "raises_the_upper_ends_levels_against_the_lowers_by_eV": {"r2SCAN": -0.28}}, {"relaxed_in": "r2SCAN", "place": "the seventh atomic layer of Si", "sort": "in place of Si", "height_over_the_boundary_A": -8.3, "neighbours": "4 Si at 2.07 to 2.10 Å", "replaces_atom": 100, "counts_as_the_interface": false, "energy_eV": {"r2SCAN": 1.03}, "raises_the_upper_ends_levels_against_the_lowers_by_eV": {"r2SCAN": -0.22}}, {"relaxed_in": "r2SCAN", "place": "the third atomic layer of Si", "sort": "in place of Si", "height_over_the_boundary_A": -3.1, "neighbours": "4 Si at 2.02 to 2.06 Å", "replaces_atom": 135, "counts_as_the_interface": true, "energy_eV": {"r2SCAN": 0.6, "HSE06": 0.67}, "electron_barrier_shift_eV": {"r2SCAN": 0.2, "HSE06": 0.24}}, {"relaxed_in": "r2SCAN", "place": "the second atomic layer of Si", "sort": "in place of Si", "height_over_the_boundary_A": -1.5, "neighbours": "4 Si at 2.04 to 2.11 Å", "replaces_atom": 130, "counts_as_the_interface": true, "energy_eV": {"r2SCAN": 0.73}, "electron_barrier_shift_eV": {"r2SCAN": 0.16}}, {"relaxed_in": "r2SCAN", "place": "the first atomic layer of Si", "sort": "in place of Si", "height_over_the_boundary_A": 0.9, "neighbours": "4 Si at 1.93 to 2.07 Å and 2 W at 2.61 to 2.63 Å", "replaces_atom": 137, "moved_off_that_site_A": 1.3, "largest_move_of_another_atom_A": 1.6, "counts_as_the_interface": true, "energy_eV": {"r2SCAN": 0.0, "HSE06": 0.0}, "electron_barrier_shift_eV": {"r2SCAN": -0.03, "HSE06": -0.07}}, {"relaxed_in": "r2SCAN", "place": "the interface", "sort": "in place of Si", "height_over_the_boundary_A": 2.9, "neighbours": "4 Si at 2.08 to 2.20 Å and 3 W at 2.27 to 2.68 Å", "replaces_atom": 171, "moved_off_that_site_A": 1.3, "largest_move_of_another_atom_A": 1.4, "counts_as_the_interface": true, "energy_eV": {"r2SCAN": 0.71}, "electron_barrier_shift_eV": {"r2SCAN": 0.08}}, {"relaxed_in": "r2SCAN", "place": "the interior of WSi₂", "sort": "in place of Si", "height_over_the_boundary_A": 8.9, "neighbours": "2 Si at 2.37 to 2.59 Å and 5 W at 2.44 to 2.91 Å", "replaces_atom": 194, "counts_as_the_interface": false, "energy_eV": {"r2SCAN": 1.7, "HSE06": 1.79}}], "change_in_an_electrons_potential_energy": {"about": "In r²SCAN, with the dopant on that lowest site: the median over the other atoms in slices of 4 Å, against the deep atoms of Si.", "height_over_the_boundary_A": [-29, -26, -22, -18, -14, -10, -6, -2, 2, 6, 10, 15], "eV": [0.0, 0.0, 0.0, 0.0, 0.0, 0.0, 0.0, -0.02, -0.03, -0.02, 0.02, 0.05]}, "structures": {"about": "Cartesian positions in Å, both relaxed in r²SCAN. The doped one has the lowest site at the interface, and began from PET-MAD's relaxed structure. Atoms count from 1.", "cell": [[-7.6993, 0.0, 0.0], [-3.8496, -11.5489, 0.0], [0.0, 0.0, 58.7165]], "boundary_z": 36.51, "held_atoms": [1, 2, 9, 10, 17, 18, 25, 26, 33, 34, 41, 42, 49, 50, 51, 52, 53, 54, 55, 56, 57, 58, 59, 60, 196, 198, 199, 200, 201, 202, 208, 210, 211, 212, 213, 214, 220, 222, 223, 224, 225, 226, 232, 234, 235, 236, 237, 238, 244, 246, 247, 248, 249, 250], "clean": ["Si -3.859 -9.932 7.873", "Si -5.785 -1.885 9.159", "Si -9.632 -11.513 10.518", "Si -3.857 -3.852 11.878", "Si -3.856 -1.927 13.238", "Si -1.930 -5.773 14.601", "Si -1.929 -3.848 15.961", "Si -7.703 -7.699 17.323", "Si -3.859 -6.082 7.873", "Si -9.634 -9.584 9.159", "Si -9.632 -7.663 10.518", "Si -3.857 -0.002 11.878", "Si -7.705 -9.626 13.239", "Si -1.930 -1.924 14.600", "Si -1.929 0.001 15.960", "Si -7.703 -3.848 17.323", "Si -7.709 -9.932 7.874", "Si -1.935 -1.885 9.159", "Si -5.782 -11.513 10.518", "Si -7.707 -3.852 11.878", "Si -7.705 -1.927 13.238", "Si -5.780 -5.773 14.601", "Si -5.778 -3.848 15.961", "Si -3.853 -7.699 17.323", "Si -7.709 -6.082 7.873", "Si -5.784 -9.584 9.159", "Si -5.782 -7.664 10.518", "Si -0.007 -0.002 11.878", "Si -3.856 -9.626 13.239", "Si -5.780 -1.924 14.599", "Si -5.779 0.001 15.960", "Si -3.853 -3.848 17.323", "Si -7.709 -2.233 7.873", "Si -5.784 -5.735 9.158", "Si -5.783 -3.814 10.518", "Si -3.857 -7.701 11.878", "Si -3.856 -5.776 13.239", "Si -9.630 -9.623 14.600", "Si -9.628 -7.698 15.961", "Si -3.853 0.001 17.321", "Si -3.860 -2.232 7.873", "Si -1.935 -5.735 9.158", "Si -1.933 -3.814 10.518", "Si -7.707 -7.701 11.878", "Si -7.705 -5.776 13.239", "Si -5.780 -9.623 14.600", "Si -5.778 -7.698 15.961", "Si -0.004 0.000 17.322", "H -3.859 -11.405 7.671", "H -3.859 -9.365 6.501", "H -3.859 -5.514 6.500", "H -3.860 -7.555 7.669", "H -7.709 -9.366 6.501", "H -7.709 -11.405 7.672", "H -7.709 -7.556 7.669", "H -7.709 -5.515 6.500", "H -7.709 -3.706 7.670", "H -7.709 -1.666 6.500", "H -3.860 -1.665 6.500", "H -3.859 -3.705 7.670", "Si -7.701 -5.773 18.683", "Si -5.776 -9.625 20.045", "Si -5.774 -7.700 21.403", "Si -3.850 -11.547 22.775", "Si -3.846 -9.618 24.134", "Si -5.771 -1.928 25.496", "Si -9.614 -11.547 26.852", "Si -3.850 -3.865 28.211", "Si -7.701 -1.923 18.684", "Si -5.776 -5.773 20.045", "Si -5.775 -3.847 21.405", "Si -3.849 -7.701 22.763", "Si -3.850 -5.778 24.123", "Si -9.616 -9.620 25.493", "Si -9.612 -7.689 26.847", "Si -7.691 -11.539 28.219", "Si -3.852 -5.773 18.683", "Si -9.626 -9.625 20.045", "Si -9.624 -7.700 21.402", "Si -3.848 0.000 22.772", "Si -7.694 -9.620 24.129", "Si -1.924 -1.926 25.498", "Si -5.771 -11.540 26.851", "Si -7.697 -3.874 28.206", "Si -3.852 -1.922 18.684", "Si -1.926 -5.773 20.045", "Si -1.926 -3.848 21.406", "Si -7.699 -7.699 22.763", "Si -7.699 -5.773 24.119", "Si -5.772 -9.613 25.496", "Si -5.778 -7.687 26.862", "Si -3.843 -11.544 28.205", "Si -7.701 -9.625 18.683", "Si -1.927 -1.923 20.046", "Si -1.924 0.001 21.410", "Si -7.699 -3.845 22.766", "Si -7.698 -1.924 24.135", "Si -5.777 -5.778 25.481", "Si -5.772 -3.863 26.847", "Si -3.836 -7.678 28.200", "Si -3.852 -9.625 18.683", "Si -5.776 -1.921 20.046", "Si -9.624 -11.547 21.411", "Si -3.850 -3.849 22.768", "Si -3.847 -1.927 24.133", "Si -1.922 -5.775 25.478", "Si -1.925 -3.862 26.849", "Si -7.703 -7.688 28.235", "Si -3.843 -1.934 29.552", "Si -1.915 -5.759 30.998", "Si -1.865 -3.809 32.357", "Si -7.686 -7.743 33.698", "Si -7.615 -5.819 35.029", "Si -5.830 -9.978 36.377", "Si -7.712 -9.616 29.594", "Si -1.910 -1.951 30.899", "Si -1.946 -0.008 32.196", "Si -7.570 -3.871 33.666", "Si -7.629 -1.985 35.102", "Si -7.695 -1.941 29.536", "Si -5.743 -5.791 30.966", "Si -5.698 -3.829 32.271", "Si -3.848 -7.702 33.745", "Si -3.809 -5.706 35.059", "Si -9.666 -10.299 36.232", "Si -3.846 -9.600 29.543", "Si -5.777 -1.930 30.890", "Si -5.871 -0.021 32.250", "Si -3.818 -3.772 33.709", "Si -3.863 -1.732 34.974", "Si -9.541 -5.638 36.378", "Si -3.825 -5.777 29.597", "Si -9.660 -9.606 30.946", "Si -9.631 -7.699 32.352", "Si -7.743 -11.502 33.479", "Si -7.717 -9.713 34.992", "Si -2.394 -0.835 36.584", "Si -7.690 -5.770 29.617", "Si -5.753 -9.601 30.909", "Si -5.754 -7.723 32.338", "Si -0.096 -0.054 33.645", "Si -3.905 -9.700 35.030", "Si -5.749 -1.143 36.285", "Si -4.733 -11.378 38.535", "W -2.192 -2.159 38.755", "Si -6.703 -10.239 40.854", "Si -3.483 -9.100 38.624", "W -4.146 -0.997 40.884", "Si -8.623 -9.089 43.136", "Si -5.411 -7.937 40.877", "W -9.902 -11.409 43.165", "Si -7.344 -6.800 43.137", "Si -4.757 -2.187 38.504", "W -6.052 -4.476 38.666", "Si -6.702 -0.994 40.865", "Si -7.362 -11.358 38.553", "W -7.973 -3.323 40.913", "Si -4.770 -11.390 43.148", "Si -9.256 -10.248 40.815", "W -2.205 -2.167 43.164", "Si -3.492 -9.110 43.139", "Si -4.733 -6.825 38.533", "W -6.044 -9.110 38.731", "Si -6.699 -5.640 40.864", "Si -3.510 -4.477 38.669", "W -7.990 -7.931 40.917", "Si -8.619 -4.470 43.154", "Si -5.409 -3.320 40.867", "W -9.910 -6.786 43.174", "Si -7.334 -2.177 43.144", "Si -8.592 -4.513 38.668", "W -9.892 -6.735 38.684", "Si -2.860 -3.321 40.901", "Si -7.336 -2.198 38.634", "W -4.142 -5.634 40.918", "Si -4.769 -2.151 43.139", "Si -1.560 -0.989 40.881", "W -6.057 -4.475 43.172", "Si -7.344 -11.418 43.130", "Si -8.620 -9.021 38.434", "W -9.916 -11.390 38.593", "Si -2.854 -7.940 40.876", "Si -7.331 -6.887 38.595", "W -4.119 -10.256 40.919", "Si -4.773 -6.778 43.153", "Si -9.274 -5.647 40.875", "W -6.057 -9.100 43.171", "Si -3.493 -4.490 43.149", "Si -1.346 -3.157 36.653", "Si -5.716 -5.312 36.401", "Si -2.846 -7.933 45.414", "W -4.130 -10.253 45.430", "Si -4.769 -6.777 47.685", "Si -9.265 -5.645 45.417", "W -6.054 -9.098 47.687", "Si -6.692 -5.619 49.948", "Si -3.489 -4.489 47.685", "W -7.977 -7.943 49.948", "Si -8.617 -4.464 52.216", "Si -5.412 -3.338 49.948", "W -9.902 -6.788 52.216", "Si -7.337 -2.183 52.217", "Si -6.697 -10.242 45.411", "W -4.129 -1.014 45.426", "Si -8.618 -9.087 47.683", "Si -5.417 -7.956 45.415", "W -9.903 -11.408 47.685", "Si -2.842 -7.928 49.948", "Si -7.339 -6.800 47.684", "W -4.127 -10.253 49.948", "Si -4.767 -6.774 52.216", "Si -9.262 -5.647 49.948", "W -6.052 -9.098 52.216", "Si -3.488 -4.493 52.217", "Si -2.845 -3.311 45.418", "W -4.131 -5.633 45.433", "Si -4.768 -2.155 47.685", "Si -1.564 -1.023 45.417", "W -6.053 -4.477 47.687", "Si -6.692 -0.999 49.948", "Si -7.339 -11.420 47.685", "W -7.977 -3.323 49.948", "Si -4.767 -11.393 52.216", "Si -9.262 -10.267 49.948", "W -2.203 -2.168 52.216", "Si -3.488 -9.112 52.217", "Si -6.694 -1.000 45.411", "W -7.981 -3.321 45.428", "Si -4.769 -11.395 47.685", "Si -9.264 -10.264 45.411", "W -2.204 -2.167 47.687", "Si -6.692 -10.238 49.948", "Si -3.489 -9.110 47.686", "W -4.127 -1.014 49.948", "Si -8.617 -9.083 52.216", "Si -5.412 -7.957 49.948", "W -9.902 -11.408 52.216", "Si -7.337 -6.802 52.217", "Si -6.695 -5.622 45.413", "W -7.981 -7.943 45.430", "Si -8.618 -4.466 47.685", "Si -5.414 -3.333 45.413", "W -9.903 -6.788 47.688", "Si -2.842 -3.309 49.948", "Si -7.338 -2.179 47.685", "W -4.127 -5.633 49.948", "Si -4.767 -2.154 52.216", "Si -1.563 -1.028 49.948", "W -6.052 -4.478 52.216", "Si -7.337 -11.422 52.217"], "doped": ["Si -3.859 -9.932 7.834", "Si -5.785 -1.885 9.119", "Si -9.649 -11.511 10.479", "Si -3.878 -3.842 11.840", "Si -3.889 -1.915 13.200", "Si -1.968 -5.755 14.563", "Si -1.980 -3.827 15.924", "Si -7.758 -7.672 17.286", "Si -3.859 -6.082 7.833", "Si -9.634 -9.584 9.120", "Si -9.649 -7.661 10.479", "Si -3.878 0.008 11.840", "Si -7.739 -9.614 13.200", "Si -1.968 -1.906 14.562", "Si -1.980 0.022 15.922", "Si -7.758 -3.821 17.286", "Si -7.709 -9.932 7.834", "Si -1.935 -1.885 9.119", "Si -5.799 -11.511 10.479", "Si -7.728 -3.842 11.839", "Si -7.739 -1.915 13.200", "Si -5.818 -5.755 14.563", "Si -5.830 -3.828 15.924", "Si -3.909 -7.672 17.286", "Si -7.709 -6.082 7.833", "Si -5.784 -9.584 9.120", "Si -5.799 -7.661 10.479", "Si -0.028 0.008 11.840", "Si -3.889 -9.614 13.200", "Si -5.818 -1.906 14.562", "Si -5.830 0.022 15.922", "Si -3.909 -3.821 17.286", "Si -7.709 -2.233 7.834", "Si -5.784 -5.735 9.119", "Si -5.799 -3.812 10.479", "Si -3.878 -7.691 11.840", "Si -3.889 -5.764 13.201", "Si -9.668 -9.604 14.562", "Si -9.679 -7.678 15.924", "Si -3.909 0.028 17.284", "Si -3.860 -2.232 7.834", "Si -1.935 -5.735 9.119", "Si -1.950 -3.812 10.479", "Si -7.728 -7.691 11.840", "Si -7.739 -5.764 13.201", "Si -5.818 -9.604 14.562", "Si -5.830 -7.678 15.924", "Si -0.059 0.028 17.284", "H -3.859 -11.405 7.631", "H -3.859 -9.365 6.461", "H -3.859 -5.514 6.461", "H -3.860 -7.555 7.629", "H -7.709 -9.365 6.461", "H -7.709 -11.405 7.632", "H -7.709 -7.555 7.629", "H -7.709 -5.515 6.461", "H -7.709 -3.706 7.631", "H -7.709 -1.666 6.461", "H -3.860 -1.665 6.461", "H -3.859 -3.705 7.630", "Si -7.770 -5.744 18.647", "Si -5.849 -9.590 20.008", "Si -5.861 -7.663 21.368", "Si -3.941 -11.504 22.739", "Si -3.952 -9.575 24.100", "Si -5.880 -1.875 25.461", "Si -9.741 -11.494 26.821", "Si -3.975 -3.809 28.176", "Si -7.770 -1.893 18.647", "Si -5.849 -5.738 20.009", "Si -5.861 -3.808 21.367", "Si -3.939 -7.658 22.729", "Si -3.951 -5.728 24.082", "Si -9.729 -9.567 25.462", "Si -9.741 -7.628 26.812", "Si -7.821 -11.489 28.186", "Si -3.920 -5.744 18.647", "Si -9.699 -9.590 20.009", "Si -9.710 -7.663 21.367", "Si -3.939 0.046 22.739", "Si -7.800 -9.574 24.100", "Si -2.031 -1.876 25.464", "Si -5.892 -11.493 26.823", "Si -7.817 -3.810 28.173", "Si -3.921 -1.893 18.647", "Si -1.999 -5.738 20.009", "Si -2.011 -3.809 21.368", "Si -7.789 -7.657 22.729", "Si -7.801 -5.727 24.082", "Si -5.880 -9.565 25.466", "Si -5.892 -7.628 26.818", "Si -3.970 -11.486 28.184", "Si -7.770 -9.596 18.647", "Si -2.000 -1.886 20.009", "Si -2.011 0.039 21.374", "Si -7.789 -3.801 22.728", "Si -7.802 -1.880 24.099", "Si -5.880 -5.723 25.439", "Si -5.891 -3.809 26.810", "Si -3.967 -7.613 28.177", "Si -3.920 -9.596 18.647", "Si -5.849 -1.885 20.009", "Si -9.710 -11.510 21.376", "Si -3.940 -3.801 22.729", "Si -3.951 -1.880 24.099", "Si -2.031 -5.720 25.439", "Si -2.043 -3.809 26.817", "Si -7.824 -7.616 28.176", "Si -3.985 -1.886 29.525", "Si -2.060 -5.686 30.954", "Si -2.063 -3.746 32.323", "Si -7.869 -7.646 33.690", "Si -7.860 -5.704 35.066", "Si -5.945 -9.748 36.252", "Si -7.837 -9.539 29.521", "Si -2.056 -1.884 30.868", "Si -2.069 0.069 32.150", "Si -7.833 -3.745 33.710", "Si -7.838 -1.743 34.993", "Si -7.827 -1.884 29.518", "Si -5.914 -5.717 30.954", "Si -5.928 -3.775 32.301", "Si -3.996 -7.650 33.677", "Si -4.019 -5.690 35.022", "Si -9.794 -10.281 36.222", "Si -3.979 -9.536 29.521", "Si -5.913 -1.880 30.883", "Si -5.925 0.072 32.183", "Si -4.014 -3.736 33.678", "Si -4.028 -1.741 34.964", "Si -9.823 -6.093 36.363", "Si -3.983 -5.708 29.579", "Si -9.762 -9.527 30.883", "Si -9.774 -7.624 32.297", "Si -7.838 -11.468 33.489", "Si -7.879 -9.642 34.965", "B -2.163 0.104 37.424", "Si -7.833 -5.709 29.575", "Si -5.911 -9.528 30.867", "Si -5.930 -7.657 32.313", "Si -0.162 0.075 33.503", "Si -3.995 -9.638 34.967", "Si -5.925 -1.075 36.235", "Si -4.552 -11.515 38.687", "W -2.153 -2.170 38.695", "Si -6.672 -10.258 40.865", "Si -3.475 -9.132 38.569", "W -4.102 -1.017 40.896", "Si -8.598 -9.096 43.143", "Si -5.385 -7.960 40.860", "W -9.881 -11.421 43.160", "Si -7.320 -6.811 43.139", "Si -4.713 -2.179 38.535", "W -6.020 -4.501 38.665", "Si -6.660 -1.041 40.872", "Si -7.471 -11.342 38.688", "W -7.941 -3.351 40.909", "Si -4.747 -11.406 43.141", "Si -9.238 -10.259 40.864", "W -2.184 -2.183 43.163", "Si -3.470 -9.123 43.153", "Si -4.714 -6.826 38.576", "W -6.033 -9.137 38.686", "Si -6.673 -5.652 40.856", "Si -3.469 -4.479 38.601", "W -7.960 -7.948 40.908", "Si -8.594 -4.483 43.143", "Si -5.371 -3.346 40.871", "W -9.887 -6.801 43.163", "Si -7.316 -2.199 43.142", "Si -8.569 -4.428 38.561", "W -9.869 -6.802 38.667", "Si -2.819 -3.340 40.867", "Si -7.304 -2.259 38.551", "W -4.103 -5.652 40.895", "Si -4.744 -2.171 43.153", "Si -1.528 -1.041 40.867", "W -6.028 -4.493 43.163", "Si -7.318 -11.436 43.137", "Si -8.586 -9.054 38.516", "W -9.864 -11.422 38.627", "Si -2.832 -7.954 40.879", "Si -7.319 -6.886 38.578", "W -4.100 -10.283 40.898", "Si -4.750 -6.789 43.144", "Si -9.228 -5.647 40.852", "W -6.031 -9.112 43.162", "Si -3.466 -4.505 43.143", "Si -2.099 -1.607 36.258", "Si -5.918 -5.276 36.378", "Si -2.829 -7.939 45.414", "W -4.114 -10.263 45.427", "Si -4.760 -6.781 47.684", "Si -9.249 -5.654 45.415", "W -6.045 -9.103 47.686", "Si -6.692 -5.619 49.948", "Si -3.480 -4.495 47.684", "W -7.977 -7.943 49.948", "Si -8.617 -4.464 52.216", "Si -5.412 -3.338 49.948", "W -9.902 -6.788 52.216", "Si -7.337 -2.183 52.217", "Si -6.679 -10.250 45.413", "W -4.114 -1.022 45.426", "Si -8.610 -9.091 47.684", "Si -5.400 -7.965 45.414", "W -9.895 -11.413 47.685", "Si -2.842 -7.928 49.948", "Si -7.330 -6.805 47.684", "W -4.127 -10.253 49.948", "Si -4.767 -6.774 52.216", "Si -9.262 -5.647 49.948", "W -6.052 -9.098 52.216", "Si -3.488 -4.493 52.217", "Si -2.828 -3.321 45.414", "W -4.114 -5.643 45.428", "Si -4.760 -2.161 47.685", "Si -1.549 -1.036 45.414", "W -6.045 -4.483 47.686", "Si -6.692 -0.999 49.948", "Si -7.330 -11.425 47.685", "W -7.977 -3.323 49.948", "Si -4.767 -11.393 52.216", "Si -9.262 -10.267 49.948", "W -2.203 -2.168 52.216", "Si -3.488 -9.112 52.217", "Si -6.679 -1.011 45.413", "W -7.963 -3.333 45.426", "Si -4.760 -11.401 47.686", "Si -9.248 -10.275 45.413", "W -2.195 -2.173 47.685", "Si -6.692 -10.238 49.948", "Si -3.481 -9.115 47.685", "W -4.127 -1.014 49.948", "Si -8.617 -9.083 52.216", "Si -5.412 -7.957 49.948", "W -9.902 -11.408 52.216", "Si -7.337 -6.802 52.217", "Si -6.678 -5.631 45.413", "W -7.964 -7.952 45.426", "Si -8.609 -4.471 47.684", "Si -5.398 -3.346 45.415", "W -9.894 -6.793 47.686", "Si -2.842 -3.309 49.948", "Si -7.330 -2.185 47.684", "W -4.127 -5.633 49.948", "Si -4.767 -2.154 52.216", "Si -1.563 -1.028 49.948", "W -6.052 -4.478 52.216", "Si -7.337 -11.422 52.217"]}, "notes_on_the_results": {"warnings": ["On some of the other sites r²SCAN's Fermi level reaches a band edge, which limits their shifts.", "In r²SCAN a site about halfway to the interior of Si differs from the like site there by −0.11 eV, so that reference depends on its depth or its neighbours."]}, "run_times": ["r²SCAN relaxation in our DFT code, 25 runs (250 to 251 atoms): 322 to 1,042 s each on 16 vCPUs (AMD EPYC).", "search of the dopant's sites with the learned potential PET-MAD (250 atoms): 1,977 s on 16 vCPUs (AMD EPYC).", "r²SCAN single point in our DFT code, 13 runs (2 to 250 atoms): 3 to 878 s each on 16 vCPUs (AMD EPYC).", "r²SCAN single point in our DFT code, 14 runs (250 to 500 atoms): 186 to 637 s each on 32 vCPUs (AMD EPYC).", "run in our DFT code that needed a larger machine, 2 runs (250 atoms): 365 to 402 s each on 16 vCPUs (AMD EPYC).", "HSE06 single point in our DFT code, 9 runs (250 atoms): 123 to 476 s each on 32 vCPUs (AMD EPYC).", "HSE06 single point in our DFT code (250 atoms): 229 s on 16 vCPUs (AMD EPYC).", "r²SCAN relaxation in our DFT code, 5 runs (500 atoms): 654 to 957 s each on 32 vCPUs (AMD EPYC).", "r²SCAN band edges of a bulk crystal in our DFT code, 2 runs (2 atoms): 5 s each on 16 vCPUs (AMD EPYC).", "HSE06 band edges of a bulk crystal in our DFT code (2 atoms): 7 s on 16 vCPUs (AMD EPYC)."]}